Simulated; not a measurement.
{"formula": "Zn5Ga12Al2", "space_group": "C2/m", "property": "plasma frequency and Fermi velocity", "method": {"name": "r²SCAN", "program": "The DFT code and BoltzTraP2 26.3.1", "known_error": "In our tests on 28 metals, its plasma frequencies missed the measured ones by 13% in the median and were mostly too high, most of all in the magnets Fe and FeSn, at 1.7 and 2.6 times the measured."}, "notes": ["BoltzTraP2 interpolated the bands from 10226 irreducible k-points. The sums over the Fermi surface are at 300 K, without spin–orbit coupling. The plasma frequency is Drude's, unscreened. All electrons are taken to have one mean free path λ, which isn't calculated. Correlations that make electrons heavier are left out."], "values": {"plasma_frequency_eV": 4.59, "rms_fermi_velocity_1e5_m_per_s": 7.14, "resistivity_times_mean_free_path_1e-16_ohm_m2": 17.9, "lowest_plasma_frequency_eV": 4.48, "highest_plasma_frequency_eV": 4.67, "resistivity_times_mean_free_path_along_best_axis_1e-16_ohm_m2": 17.4, "resistivity_times_mean_free_path_along_worst_axis_1e-16_ohm_m2": 19.1}, "structure": {"cell": {"a": 15.731, "b": 6.079, "c": 8.456, "beta": 120.52}, "sites": [["Zn", "2a", 0, 0, 0], ["Zn", "4i", 0.3392, 0, 0.946], ["Zn", "4i", 0.3517, 0, 0.4809], ["Ga", "4i", 0.0535, 0, 0.7783], ["Ga", "4i", 0.4762, 0, 0.8233], ["Ga", "8j", 0.1785, 0.2115, 0.3112], ["Ga", "8j", 0.1902, 0.2726, 0.8141], ["Al", "4h", 0, 0.2625, 0.5]], "relaxed_in": "r²SCAN", "starting_structure": "a calculated one from the Alexandria database"}, "ground_state": {"method": "r²SCAN", "program": "dft", "energy_above_hull_meV_per_atom": 108, "magnetic_order": "none"}, "notes_on_the_results": {"notes": ["The plasma frequency is 4.67 eV at 12° from a, 4.61 along b and 4.48 at 12° from the normal to the ab plane, with a root mean square of 4.59. On their own k-mesh, these sums have 0.29 states per eV and atom at the Fermi level.", "The resistivity times λ is 19.1 × 10⁻¹⁶ Ω m² at 15° from the normal to the ab plane and 17.4 across that direction, with a harmonic mean of 17.9."]}, "run_times": {"this_property": ["r²SCAN single point with band energies, 18 runs (19 atoms, 135 k-points): from 24 s (bands at 189 k-points) to 3.9 min (bands at 1,705 k-points) on 16 vCPUs, summing to 33 min.", "BoltzTraP2, band interpolation and Boltzmann transport, 4 runs (19 atoms, 8 bands): from 5 s (69 irreducible k-points) to 14 s (1,313 irreducible k-points) on 4 vCPUs (AMD EPYC), summing to 35 s.", "BoltzTraP2, band interpolation and Boltzmann transport, 2 runs (19 atoms, 8 bands): 43 s (3,838 irreducible k-points) and 4.7 min (10,226 irreducible k-points) on 32 vCPUs.", "Together these used 12 vCPU-hours."]}}